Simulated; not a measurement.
{"formula": "Fe3TiO6", "space_group": "P1", "property": "magnetic ordering temperature, exchange couplings and magnons", "method": {"name": "r²SCAN linear response, with a classical Monte Carlo", "program": "The DFT code and UppASD 6.0.2", "known_error": "On insulators it came within a fifth of the measured ordering temperature for 10 of 16 in our first test, but within a quarter for only 3 of 11 in a second, where it gave 0.5 to 5 times the measured one."}, "notes": ["The spins are turned slightly, with all the electrons free to relax, and the energy is mapped on E = −Σ J e·e over pairs of unit vectors, so a positive J favours parallel spins.", "In a ferrimagnet the Curie–Weiss temperature describes only the susceptibility far above the transition, and says little about the transition itself.", "The response is on a k-mesh of 294 points, with 112 empty bands and a smearing of 0.05 eV.", "The response leaves out the U with which the crystal was relaxed.", "The Curie–Weiss temperature is much rougher than an ordering temperature, and can have the wrong sign where couplings compete.", "A coupling's neighbours are the number of such pairs that an atom of its first site has, on average.", "With the same couplings, quantum spins S would have mean-field and Curie–Weiss temperatures (S + 1)/S times as large as these classical ones.", "For Cr, Mn, Fe and Ni, r²SCAN's couplings are about 1.1 to 1.7 times too strong (judging by Alaei et al., arXiv:2504.15764). Classical spins order too low, which partly hides that in the temperature.", "An element's sites are numbered as they come in the structure.", "The remaining notes are on the crystal's structure and ground state.", "In our tests on oxides, the gap in r²SCAN with a U missed measured ones by 0.5 eV on average, and was about as often too wide as too narrow.", "r²SCAN+U can choose the wrong magnetic order, or give one to a crystal that really has none.", "With a U, an order of the d orbitals can distort a crystal far more than it really does."], "caution": "Some of these results are doubtful; see the notes after them.", "structure": {"cell": {"a": 5.073, "b": 5.089, "c": 5.433, "alpha": 116.62, "beta": 90.93, "gamma": 119.75}, "sites": [["Fe", "1a", 0, 0, 0], ["Fe", "1a", 0.2185, 0.433, 0.6345], ["Fe", "1a", 0.7194, 0.4384, 0.1285], ["Ti", "1a", 0.5087, 0.0146, 0.5096], ["O", "1a", 0.1246, 0.5553, 0.3323], ["O", "1a", 0.3282, 0.2333, 0.8158], ["O", "1a", 0.4211, 0.215, 0.3218], ["O", "1a", 0.5992, 0.9127, 0.8181], ["O", "1a", 0.7941, 0.9155, 0.3329], ["O", "1a", 0.9122, 0.4987, 0.8107]], "relaxed_in": "r²SCAN+U (U = 2.5 eV on Fe and 1.4 eV on Ti)", "starting_structure": "a calculated one from the Materials Project"}, "values": {"curie_temperature_K": 565, "mean_field_temperature_K": 830, "curie_weiss_temperature_K": -398, "model_keeps_the_order": true, "magnon_bandwidth_meV": 132, "spin_wave_stiffness_meV_Å2": 514, "exchange_stiffness_pJ_per_m": 8.0, "mean_spins_with_what_they_induce_μB": {"Fe2": 4.66, "Fe1": 4.23, "Fe3": 4.42}, "chief_couplings": [{"pair": "Fe1–Fe3", "distance_Å": 2.91, "neighbours": 1, "spins": "parallel", "J_meV": 71.2}, {"pair": "Fe1–Fe3", "distance_Å": 3.04, "neighbours": 2, "spins": "parallel", "J_meV": 4.6}, {"pair": "Fe2–Fe1", "distance_Å": 2.93, "neighbours": 1, "spins": "opposed", "J_meV": 8.9}, {"pair": "Fe2–Fe1", "distance_Å": 3.35, "neighbours": 1, "spins": "opposed", "J_meV": -40.1}, {"pair": "Fe2–Fe1", "distance_Å": 3.41, "neighbours": 1, "spins": "opposed", "J_meV": -23.4}, {"pair": "Fe2–Fe1", "distance_Å": 3.41, "neighbours": 1, "spins": "opposed", "J_meV": -14.6}, {"pair": "Fe2–Fe3", "distance_Å": 3.65, "neighbours": 1, "spins": "opposed", "J_meV": -41.9}, {"pair": "Fe2–Fe3", "distance_Å": 3.72, "neighbours": 2, "spins": "opposed", "J_meV": -28.3}, {"pair": "Fe2–Fe3", "distance_Å": 3.77, "neighbours": 2, "spins": "opposed", "J_meV": -15.7}, {"pair": "Fe2–Fe3", "distance_Å": 3.8, "neighbours": 1, "spins": "opposed", "J_meV": -25.0}]}, "ground_state": {"method": "r²SCAN+U", "program": "dft", "energy_above_hull_meV_per_atom": 20, "magnetic_order": "ferrimagnetic"}, "notes_on_the_results": {"notes": ["In this calculation it is an insulator. That is judged on a k-mesh, between whose points so narrow a gap may close.", "All of one atom's couplings add up to: Fe2 +236, Fe1 +151, Fe3 +237 meV. In such a sum each counts as positive where it favours this order. The model fades them out between 7 and 14 Å, and each sum is of the faded ones, though the chief couplings are given whole. In the model, parallel spins lie 152 meV per spin above this order, with the structure held.", "In the model this order is stable against every small turn, so no spiral, canting or other order lies lower.", "The magnons are from linear spin-wave theory without anisotropy. Their stiffness is the geometric mean of three principal values that run from 320 to 690 meV Å².", "The remaining notes are on the crystal's structure and ground state.", "The crystal's relaxation began in space group R3 with 10 atoms in the primitive cell, and didn't keep that symmetry."]}, "run_times": {"this_property": ["r²SCAN single point (10 atoms, 168 k-points, spin-polarised, light settings): 19 s on 16 vCPUs (AMD EPYC).", "r²SCAN single point with exchange couplings (10 atoms, 294 k-points, spin-polarised): 12 min on 16 vCPUs (AMD EPYC).", "UppASD, classical Heisenberg Monte Carlo temperature scan with the model's ground state and spin waves (3 spins and 511 couplings per cell, supercells of some thousands of spins): 24 s on 16 vCPUs (AMD EPYC).", "Together these used 3.5 vCPU-hours."]}}